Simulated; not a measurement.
{"formula": "Ca8PtN4", "space_group": "F-43m", "property": "electronic permittivity and Born charges", "method": {"name": "HSE06 perturbation theory, with the ions held, on the structure from r²SCAN", "program": "dft", "known_error": "In our tests of HSE06 on 19 crystals without moments, the electronic permittivity was typically 2% from the measured one, and at worst 35% too low."}, "notes": ["The indices and the reflectance, at normal incidence, hold well below the gap and above the vibrations, and the polarisability is by Clausius and Mossotti's relation.", "Tensors have x along a and y in the plane of a and b, and a Born tensor is that of the atom at its site's listed position, with a row for each direction of the field. An element's sites are numbered in the structure's order.", "The structure's stability wasn't tested in HSE06.", "The values leave out spin–orbit coupling.", "The remaining notes are on the crystal's structure and ground state.", "With spin–orbit coupling a gap in r²SCAN is usually too narrow, so it needn't be nearer the real one than the gap without."], "caution": "Some of these results are doubtful; see the notes after them.", "values": {"electronic_permittivity": 10.9, "refractive_index": 3.3, "principal_refractive_indices": [3.296, 3.296, 3.296], "birefringence": 0.0, "reflectance_below_the_gap": 0.286, "electronic_polarisability_Å3_per_formula_unit": 53.7, "electronic_permittivity_tensor": [[10.9, 0, 0], [0, 10.9, 0], [0, 0, 10.9]], "born_charges_e": [{"site": "Ca1", "mean": 2.24, "tensor": [[2.24, -0.32, -0.32], [-0.32, 2.24, -0.32], [-0.32, -0.32, 2.24]]}, {"site": "Ca2", "mean": 1.59, "tensor": [[1.59, 0.34, 0.34], [0.34, 1.59, 0.34], [0.34, 0.34, 1.59]]}, {"site": "Pt", "mean": -1.55}, {"site": "N", "mean": -3.44, "tensor": [[-3.44, 0.24, 0.24], [0.24, -3.44, 0.24], [0.24, 0.24, -3.44]]}]}, "structure": {"cell": {"a": 10.546}, "sites": [["Ca", "16e", 0.1454, 0.1454, 0.1454], ["Ca", "16e", 0.608, 0.608, 0.608], ["Pt", "4a", 0, 0, 0], ["N", "16e", 0.3765, 0.3765, 0.3765]], "relaxed_in": "r²SCAN", "starting_structure": "a calculated one from the Alexandria database"}, "ground_state": {"method": "r²SCAN", "program": "dft", "energy_above_hull_meV_per_atom": 88, "magnetic_order": "none"}, "notes_on_the_results": {"notes": ["Where the gap without exact exchange is narrow or closed, as it is here, HSE06's electronic permittivity can be far off.", "The remaining notes are on the crystal's structure and ground state.", "At its size, the gap in r²SCAN is typically 20 to 40% too narrow, by our tests, and can be under half the real one."]}, "run_times": {"this_property": ["HSE06 single point (13 atoms, 3×3×3 k-mesh): 37 s on 16 vCPUs (Intel Xeon).", "HSE06 DFPT permittivity and Born charges with their ground state (13 atoms, 3×3×3 k-mesh, 4×4×4 k-mesh for the field's response in a reduced basis, 8×8×8 k-mesh for the sum of the electric susceptibility, 2×2×2 k-mesh for the exact exchange in that response): 7.7 min on 32 vCPUs (Intel Xeon).", "Together these used 4.3 vCPU-hours."]}}